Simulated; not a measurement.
{"formula": "CaMgSi", "space_group": "Pnma", "property": "point defect", "of": {"defect": "P on Si's site"}, "method": {"name": "r²SCAN supercell at one k-point, searched from several starting structures in PBEsol, corrected for its size, and set against HSE06's band edges", "program": "VASP 6.6.1, with our DFT code for the band edges and the permittivity, and pydefect 0.10.1 for the correction", "known_error": "Twenty donors' levels were 0.15 eV from measured ones on average, but the seven deeper than 0.1 eV were 0.4 off and the worst 1.4; formation energies were 0.5 eV off for Schottky and Frenkel pairs, nearly all in halides, and a like calculation of neutral oxygen vacancies was 0.8 eV off."}, "notes": ["Charges from +1 to −1 were calculated, in a supercell of 48 atoms whose images lie 11.1 Å apart. There, at one mean-value k-point, away from Γ, VASP relaxed eight defect structures with PBEsol, and then, with r²SCAN, the best at each charge that the defect held. A relaxation stops, often at its first step in the second functional, once it is predicted to gain under 4 meV more in the first or 8 meV in the second, and that gain is counted. One that runs out of steps may have up to 50 meV left. The size correction (after Kumagai and Oba) uses a static permittivity of 24 to 28 by axis, from our DFT code's perturbation theory with r²SCAN. That functional gives this crystal a direct gap of only 0.18 eV, so the permittivity is a rough one, from a coarse k-mesh that avoids the points of high symmetry.", "Only the nearest neighbours are listed, so longer bonds may be left out."], "caution": "Some of these results are doubtful; see the notes after them.", "structure": {"cell": {"a": 7.473, "b": 4.426, "c": 8.272}, "sites": [["Ca", "4c", 0.0189, 0.25, 0.1811], ["Mg", "4c", 0.1435, 0.25, 0.5639], ["Si", "4c", 0.271, 0.25, 0.8861]], "relaxed_in": "r²SCAN", "starting_structure": "a measured one from the Crystallography Open Database"}, "values": {"host_band_gap_eV": 0.29, "stable_charges": [1, 0], "transition_levels": [{"charges": "+1/0", "above_valence_band_eV": 0.28, "below_conduction_band_eV": 0.01, "kind": "shallow donor"}], "formation_energy_with_fermi_level_at_valence_band_top_eV": {"+1": 0.17, "0": 0.45}, "formation_energy_with_fermi_level_in_mid_gap_eV": 0.31, "growth_for_these_energies": {"favours_the_defect": "most", "chemical_potentials_from_elements_at_0_K_eV": {"P": -2.6, "Si": -0.99}, "in_equilibrium_with": ["elemental Mg", "solid Ca₂MgP₂ from OQMD"]}}, "ground_state": {"method": "r²SCAN", "program": "our DFT code", "energy_above_hull_meV_per_atom": 0, "magnetic_order": "none"}, "notes_on_the_results": {"notes": ["Aligned by the mean electrostatic potential, HSE06's valence-band top lies 0.13 eV below r²SCAN's, and its conduction-band bottom 0.01 eV above r²SCAN's, whose gap is 0.16 eV with the supercell's settings. Unless it is said below, a deep level stays put while those edges move, so its depth changes by that edge's shift.", "The level (+1/0) is shallow: no deeper state of its electron was found by a search that began in PBEsol, and a hydrogen-like model with a calculated band mass of 0.61 free-electron masses binds it by roughly 0.012 eV.", "At a charge of +1, it has 4 Mg at 2.73 to 2.83 Å and 5 Ca at 3.07 to 3.22 Å, where Si had 4 Mg at 2.73 to 2.83 Å and 5 Ca at 3.08 to 3.20 Å.", "At a charge of −1 the extra electrons spread widely from each of the search's usual starting structures that settled in PBEsol, whose conduction band lies too low. So four distorted starting structures were relaxed again at a k-point where that band lies 0.28 eV higher. None gave a settled structure with those electrons localised in the gap. A DX centre isn't ruled out.", "The remaining notes are on the crystal's structure and ground state.", "Learned potentials relaxed some other structures of this formula and put them higher, and DFT didn't calculate them, so one may still be lower.", "In r²SCAN, a gap as narrow as this crystal's is often half the real one, or less."]}, "run_times": {"this_property": ["Our DFT code, r²SCAN single point (12 atoms, 45 k-points): 5 s on 4 vCPUs (AMD EPYC).", "Our DFT code, HSE06 single point with band energies, 3 runs (12 atoms, 54 k-points): from 68 s (bands at 2 k-points) to 87 s (bands at 4 k-points) on 16 vCPUs (AMD EPYC), summing to 3.8 min.", "Our DFT code, r²SCAN single point with band energies (12 atoms, 72 k-points, bands at 4 k-points): 8 s on 4 vCPUs (AMD EPYC).", "Our DFT code, r²SCAN DFPT permittivity and Born charges with their ground state (12 atoms, 45 k-points): 84 s on 16 vCPUs (AMD EPYC).", "Our DFT code, r²SCAN DFPT Γ-point phonons with their ground state (12 atoms, 45 k-points): 5.2 min on 16 vCPUs (AMD EPYC).", "pydefect, finite-size charge corrections, 7 runs: 2 to 3 s each on 4 vCPUs (AMD EPYC), summing to 16 s.", "Its runs, timed or not, include those on the perfect crystal, and any on an element, but not those behind its hull of competing phases."]}}